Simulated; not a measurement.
{"formula": "VCo", "space_group": "Pm-3m", "property": "plasma frequency and Fermi velocity", "method": {"name": "r²SCAN", "program": "The DFT code and BoltzTraP2 26.3.1", "known_error": "In our tests on 28 metals, its plasma frequencies missed the measured ones by 13% in the median and were mostly too high, most of all in the magnets Fe and FeSn, at 1.7 and 2.6 times the measured."}, "notes": ["BoltzTraP2 interpolated the bands from 670 irreducible k-points. The sums over the Fermi surface are at 300 K, without spin–orbit coupling. The plasma frequency is Drude's, unscreened. All electrons are taken to have one mean free path λ, which isn't calculated. Correlations that make electrons heavier are left out.", "These are the figures of the magnetic order that is given, and can change much with that order.", "The remaining notes are on the crystal's structure and ground state.", "r²SCAN can give a metal moments that are too large, or that the real one lacks, and can choose the wrong order."], "structure": {"cell": {"a": 2.889}, "sites": [["V", "1a", 0, 0, 0], ["Co", "1b", 0.5, 0.5, 0.5]], "relaxed_in": "r²SCAN", "starting_structure": "a calculated one from the Materials Project"}, "values": {"plasma_frequency_eV": 3.49, "rms_fermi_velocity_1e5_m_per_s": 3.67, "resistivity_times_mean_free_path_1e-16_ohm_m2": 15.8, "spin_polarisation_of_current_percent": 30}, "ground_state": {"method": "r²SCAN", "program": "dft", "energy_above_hull_meV_per_atom": 0, "magnetic_order": "ferromagnetic"}, "notes_on_the_results": {"notes": ["The mean plasma frequency is 2.81 eV for the majority spin and 2.07 eV for the minority spin, which add in squares. In these sums the two spins have 0.34 and 0.08 states per eV and atom, with root-mean-square velocities of 3.28 and 5.01 × 10⁵ m/s. With one relaxation time, the current's spin polarisation is 30%, in favour of the majority spin."]}, "run_times": {"this_property": ["r²SCAN single point with band energies, 5 runs (2 atoms, 8,192 k-points, spin-polarised): from 14 s (bands at 110 k-points) to 14 s (bands at 320 k-points) on 4 vCPUs (AMD EPYC), summing to 70 s.", "BoltzTraP2, band interpolation and Boltzmann transport, 3 runs (2 atoms, 9 bands): from 17 s (110 irreducible k-points) to 27 s (670 irreducible k-points) on 4 vCPUs (AMD EPYC), summing to 63 s.", "Together these used 8.9 vCPU-minutes."]}}